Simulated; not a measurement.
{"formula": "Zn7Ga3", "space_group": "P-1", "property": "relaxed structure and formation energy", "method": {"name": "r²SCAN", "program": "dft", "known_error": "On alloys and other crystals with few anions or none in our tests, it missed measured formation enthalpies by 0.05 eV per atom and volumes by 1.5% on average. Its competing phases and elements may have used any of our builds. Put on one zero, their energies agreed within 0.13 meV per atom in nine of ten, but about one magnetic run in fifty ended in another state."}, "notes": ["DFT took every step of the relaxation. No distortion of lower symmetry was looked for, except any that an order of spins or orbitals brings, so the crystal may be unstable against one.", "The hull is built from a list of measured and predicted phases of these elements, in the same method. Most of those were relaxed by a learned potential and then loosely by DFT, which in a few left the potential's cell as it was.", "The states at the Fermi level are averaged over about 0.1 eV.", "A label such as Zn1 counts that element's sites, in the structure's order.", "The formation energy is relative to hcp Zn and α-Ga."], "caution": "Some of these results are doubtful; see the notes after them.", "values": {"formation_energy_eV_per_atom": 0.058, "energy_above_hull_meV_per_atom": 58, "cohesive_energy_eV_per_atom": 1.82, "band_gap_eV": 0.0, "states_at_fermi_level_per_eV_per_atom": 0.24, "unenhanced_sommerfeld_coefficient_mJ_per_K2_per_mol_of_atoms": 0.58, "density_g_per_cm3": 7.03, "volume_Å3_per_atom": 15.76, "magnetic_order": "none", "dimensions_of_bonding": 3, "is_polar": false, "nearest_neighbours_Å": {"Zn–Zn": 2.5, "Ga–Ga": 2.52, "Zn–Ga": 2.52}, "neighbours": {"Zn1": "8 Zn at 2.53 to 3.05 Å and 4 Ga (2 at 2.66 and 2 at 2.74 Å) [cuboctahedron]", "Zn2": "6 Zn at 2.50 to 2.99 Å and 5 Ga at 2.71 to 3.07 Å", "Zn3": "3 Ga (1 at 2.52, 1 at 2.56 and 1 at 2.88 Å) and 8 Zn at 2.67 to 3.01 Å", "Zn4": "6 Zn at 2.50 to 3.05 Å and 4 Ga at 2.71 to 2.83 Å", "Ga1": "10 Zn at 2.52 to 3.07 Å", "Ga2": "1 Ga at 2.52 Å and 9 Zn at 2.56 to 3.05 Å"}, "lowest_mixture_of_other_formulas": [{"formula": "Zn", "share_of_atoms": 0.7}, {"formula": "Ga", "share_of_atoms": 0.3}], "energy_above_that_mixture_meV_per_atom": 58, "lower_form_from_a_second_start": {"space_group": "P-1", "cell": {"a": 4.666, "b": 4.998, "c": 7.391, "alpha": 89.89, "beta": 99.22, "gamma": 98.38}, "sites": [["Zn", "1a", 0, 0, 0], ["Zn", "2i", 0.2528, 0.4088, 0.5604], ["Zn", "2i", 0.6202, 0.7148, 0.7702], ["Zn", "2i", 0.5094, 0.203, 0.8679], ["Ga", "1c", 0, 0.5, 0], ["Ga", "2i", -0.1233, 0.1074, 0.3451]]}}, "structure": {"cell": {"a": 4.096, "b": 5.477, "c": 7.263, "alpha": 101.6, "beta": 91.62, "gamma": 98.34}, "sites": [["Zn", "1a", 0, 0, 0], ["Zn", "2i", 0.2398, 0.6003, 0.4167], ["Zn", "2i", 0.3835, 0.6965, 0.7872], ["Zn", "2i", 0.4447, 0.208, 0.8224], ["Ga", "1c", 0, 0.5, 0], ["Ga", "2i", 0.1348, 0.0906, 0.3696]], "relaxed_in": "r²SCAN", "before_relaxation": {"source": "a calculated one from the Alexandria database", "space_group": "P-1", "cell": {"a": 4.075, "b": 5.471, "c": 7.553, "alpha": 98.92, "beta": 101.01, "gamma": 96}, "sites": [["Zn", "1a", 0, 0, 0], ["Zn", "2i", 0.2058, 0.5999, 0.4014], ["Zn", "2i", 0.3924, 0.6973, 0.7959], ["Zn", "2i", 0.4056, 0.2024, 0.8058], ["Ga", "1c", 0, 0.5, 0], ["Ga", "2i", 0.1865, 0.0981, 0.3894]]}}, "notes_on_the_results": {"notes": ["Started from a learned potential's guess instead, DFT relaxes the crystal into another form, with space group P-1 and 16.83 Å³ per atom, which is 16 meV per atom lower, and which the energy above the hull doesn't count.", "Neighbours in that form: Zn1 has 4 Ga (2 at 2.50 and 2 at 2.77 Å) and 6 Zn (2 at 2.52, 2 at 2.68 and 2 at 2.77 Å). Zn2 has 5 Zn at 2.46 to 2.70 Å and 3 Ga (1 at 2.50, 1 at 2.68 and 1 at 2.70 Å). Zn3 has 6 Zn at 2.46 to 2.88 Å and 3 Ga (1 at 2.60, 1 at 2.62 and 1 at 2.66 Å). Zn4 has 3 Ga (1 at 2.53, 1 at 2.59 and 1 at 3.25 Å) and 7 Zn at 2.66 to 2.88 Å. Ga1 has 8 Zn (6 at 2.50 to 2.60 and 2 at 3.25 Å). Ga2 has 7 Zn at 2.50 to 2.77 Å and 1 Ga at 2.69 Å.", "The other values and the later notes are of the crystal, and not of that form.", "Another structure of this formula, one from Alexandria in space group C2/m, lies 2 meV per atom above the crystal, which counts as a tie, and has nearly the same volume.", "No lower state came from starting with parallel spins."]}, "run_times": {"relaxation_and_ground_state": ["The learned potential PET-MAD, first guess at the structure, which DFT may not use (10 atoms): 17 s on 4 vCPUs (AMD EPYC).", "r²SCAN single point, 2 runs (10 atoms, spin-polarised): 11 s (60 k-points) and 15 s (72 k-points) on 4 vCPUs.", "r²SCAN single point, 8 runs (10 atoms): from 7 s (224 k-points, light settings) to 14 s (576 k-points) on 16 vCPUs (AMD EPYC), summing to 79 s.", "r²SCAN relaxation, 6 runs (10 atoms): from 14 s (240 k-points, 5 steps) to 54 s (540 k-points, 5 steps) on 16 vCPUs, summing to 2.8 min.", "r²SCAN single point with band energies (10 atoms, 300 k-points, bands at 676 k-points): 17 s on 16 vCPUs (AMD EPYC).", "Together these used 72 vCPU-minutes."]}}